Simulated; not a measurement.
{"formula": "Ba6SeS5", "space_group": "C2/m", "property": "electronic permittivity and Born charges", "method": {"name": "HSE06 perturbation theory, with the ions held, on the structure from r²SCAN+rVV10", "program": "dft", "known_error": "In our tests of HSE06 on 19 crystals without moments, the electronic permittivity was typically 2% from the measured one, and at worst 35% too low."}, "notes": ["The indices and the reflectance, at normal incidence, hold well below the gap and above the vibrations, and the polarisability is by Clausius and Mossotti's relation. A single permittivity is a mean over directions, and the single index and the reflectance follow from the mean electronic permittivity. The principal indices are listed lowest first, and the birefringence is their spread.", "Tensors have x along a and y in the plane of a and b, and a Born tensor is that of the atom at its site's listed position, with a row for each direction of the field. An element's sites are numbered in the structure's order.", "The structure's stability wasn't tested in HSE06.", "The remaining notes are on the crystal's structure and ground state.", "The gap in r²SCAN+rVV10 is typically 20 to 30% too narrow, by our tests."], "structure": {"cell": {"a": 7.873, "b": 13.637, "c": 7.872, "beta": 109.48}, "sites": [["Ba", "4i", 0.2542, 0, 0.7465], ["Ba", "8j", 0.2465, 0.3306, 0.7478], ["Se", "2a", 0, 0, 0], ["S", "2d", 0, 0.5, 0.5], ["S", "4g", 0, 0.3332, 0], ["S", "4h", 0, 0.1658, 0.5]], "relaxed_in": "r²SCAN+rVV10", "starting_structure": "a calculated one from the Alexandria database"}, "values": {"electronic_permittivity": 4.36, "refractive_index": 2.09, "principal_refractive_indices": [2.088, 2.089, 2.089], "birefringence": 0.001, "reflectance_below_the_gap": 0.124, "electronic_polarisability_Å3_per_formula_unit": 50.3, "electronic_permittivity_tensor": [[4.36, 0, 0], [0, 4.36, 0], [0, 0, 4.36]], "born_charges_e": [{"site": "Ba1", "mean": 2.55, "tensor": [[2.57, 0, -0.02], [0, 2.53, 0], [-0.02, 0, 2.56]]}, {"site": "Ba2", "mean": 2.55, "tensor": [[2.54, 0.02, 0.01], [0.02, 2.56, 0.02], [0.01, 0.02, 2.55]]}, {"site": "Se", "mean": -2.45, "tensor": [[-2.45, 0, -0.01], [0, -2.46, 0], [-0.01, 0, -2.44]]}, {"site": "S1", "mean": -2.58, "tensor": [[-2.6, 0, 0.04], [0, -2.55, 0], [0.04, 0, -2.59]]}, {"site": "S2", "mean": -2.56, "tensor": [[-2.57, 0, 0], [0, -2.56, 0], [0, 0, -2.56]]}, {"site": "S3", "mean": -2.58, "tensor": [[-2.56, 0, -0.02], [0, -2.59, 0], [-0.02, 0, -2.58]]}]}, "ground_state": {"method": "r²SCAN+rVV10", "program": "dft", "energy_above_hull_meV_per_atom": 3, "magnetic_order": "none"}, "run_times": {"this_property": ["HSE06 single point (12 atoms, 18 k-points): 19 s on 16 vCPUs (AMD EPYC).", "HSE06 DFPT permittivity and Born charges with their ground state (12 atoms, 18 k-points, further k-points of its own for the field's response): 87 s on 32 vCPUs (AMD EPYC).", "Together these used 51 vCPU-minutes."]}}